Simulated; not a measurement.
{"formula": "TiNbSi", "space_group": "Pnma", "property": "relaxed structure and formation energy", "method": {"name": "r²SCAN", "program": "dft", "known_error": "On alloys and other crystals with few anions or none in our tests, it missed measured formation enthalpies by 0.05 eV per atom and volumes by 1.5% on average. Its competing phases and elements may have used any of our builds. Put on one zero, their energies agreed within 0.13 meV per atom in nine of ten, but about one magnetic run in fifty ended in another state."}, "notes": ["A learned potential took the relaxation's first steps, and DFT finished it. No distortion of lower symmetry was looked for, except any that an order of spins or orbitals brings, so the crystal may be unstable against one.", "The hull is built from a list of measured and predicted phases of these elements, in the same method. Most of those were relaxed by a learned potential and then loosely by DFT, which in a few left the potential's cell as it was.", "In our tests the cohesive energies of 22 transition metals missed by 0.4 eV per atom on average, and a compound carries its elements' errors in proportion.", "The states at the Fermi level are averaged over about 0.1 eV.", "The formation energy is relative to ω-Ti (lower in r²SCAN than its usual form), bcc Nb and diamond Si."], "caution": "Some of these results are doubtful; see the notes after them.", "structure": {"cell": {"a": 6.74, "b": 3.476, "c": 8.347}, "sites": [["Ti", "4c", 0.0495, 0.25, 0.1694], ["Nb", "4c", 0.1346, 0.25, 0.5636], ["Si", "4c", 0.2413, 0.25, 0.8617]], "relaxed_in": "r²SCAN", "before_relaxation": {"source": "a calculated one from the Alexandria database", "space_group": "Pnma", "cell": {"a": 6.728, "b": 3.5, "c": 8.37}, "sites": [["Ti", "4c", 0.05, 0.25, 0.1695], ["Nb", "4c", 0.1357, 0.25, 0.5632], ["Si", "4c", 0.24, 0.25, 0.8618]]}}, "values": {"formation_energy_eV_per_atom": -0.643, "energy_above_hull_meV_per_atom": 78, "cohesive_energy_eV_per_atom": 5.9, "band_gap_eV": 0.0, "states_at_fermi_level_per_eV_per_atom": 0.63, "unenhanced_sommerfeld_coefficient_mJ_per_K2_per_mol_of_atoms": 1.49, "density_g_per_cm3": 5.74, "volume_Å3_per_atom": 16.29, "magnetic_order": "none", "dimensions_of_bonding": 3, "is_polar": false, "nearest_neighbours_Å": {"Nb–Si": 2.56, "Ti–Si": 2.63}, "neighbours": {"Ti": "5 Si (2 at 2.63, 2 at 2.75 and 1 at 2.88 Å), 6 Nb at 2.89 to 3.41 Å and 4 Ti (2 at 3.39 and 2 at 3.48 Å)", "Nb": "4 Si (2 at 2.56, 1 at 2.59 and 1 at 2.72 Å), 4 Nb (2 at 2.73 and 2 at 3.48 Å) and 6 Ti at 2.89 to 3.41 Å", "Si": "4 Nb (2 at 2.56, 1 at 2.59 and 1 at 2.72 Å) and 5 Ti (2 at 2.63, 2 at 2.75 and 1 at 2.88 Å)"}, "shortest_distances_of_other_pairs_Å": {"Si–Si": 3.48}, "lowest_mixture_of_other_formulas": [{"formula": "TiNb4Si3", "space_group": "I4/mcm", "share_of_atoms": 0.533, "formation_energy_eV_per_atom": -0.801, "structure_is_from": "our own calculations"}, {"formula": "Ti2Si", "space_group": "I4/mcm", "share_of_atoms": 0.4, "formation_energy_eV_per_atom": -0.714, "structure_is_by_analogy": true}, {"formula": "Nb", "share_of_atoms": 0.067}], "energy_above_that_mixture_meV_per_atom": 69}, "notes_on_the_results": {"notes": ["The crystal lies 78 meV per atom above another structure of this formula, one from OQMD in space group P-62m. That structure has a formation energy of −0.721 eV per atom and 15.9 Å³ per atom, and is listed with 9 atoms in its primitive cell. On its own mesh of k-points, that structure's gap is zero in r²SCAN.", "No lower state came from starting with parallel or opposed spins."]}, "run_times": {"relaxation_and_ground_state": ["The learned potential PET-MAD, first guess at the structure, which DFT may not use (12 atoms): 13 s on 4 vCPUs (AMD EPYC).", "r²SCAN single point, 9 runs (12 atoms): from 11 s (192 k-points, light settings) to 35 s (168 k-points, spin-polarised, light settings) on 4 vCPUs (AMD EPYC), summing to 3.1 min.", "r²SCAN single point, 3 runs (spin-polarised, light settings): from 8 s (12 atoms, 168 k-points) to 21 s (24 atoms, 96 k-points) on 16 vCPUs (AMD EPYC), summing to 49 s.", "r²SCAN relaxation, 2 runs (12 atoms): 12 s (192 k-points, 7 steps) and 14 s (420 k-points, 5 steps) on 16 vCPUs (AMD EPYC).", "r²SCAN single point with band energies (12 atoms, 240 k-points, bands at 226 k-points): 10 s on 16 vCPUs (AMD EPYC).", "Together these used 36 vCPU-minutes."]}}